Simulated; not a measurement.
{"formula": "ZnSnN2", "space_group": "I-42d", "property": "quasiparticle band gap", "method": {"name": "G₀W₀ from r²SCAN with the DFT code's correction for the incomplete basis and the self-energy's off-diagonal terms, without phonons or spin–orbit coupling, but for the values that name the coupling", "program": "The DFT code, with the basis correction and the off-diagonal terms from", "known_error": "In our tests on 8 compounds of Zn, G₀W₀ from r²SCAN with the basis correction and the self-energy's diagonal alone missed 4 measured band gaps by 0.3 eV on average (by 11% in the median) and by 0.6 at worst, and was too wide in 3 and too narrow in 1. It lay from 0.13 eV below to 1.20 eV above the 4 measured optical gaps, which excitons can lower, and differed from them by 18% in the median. Spin–orbit coupling was included in those tests. This record also has the off-diagonal terms, which usually narrow the gaps of Zn's oxides. With them and with spin–orbit coupling, in 3 compounds of Zn, G₀W₀ from r²SCAN missed 3 measured band gaps by 0.2 eV on average (by 9% in the median) and by 0.3 at worst, and was too wide in 2 and too narrow in 1."}, "notes": ["For the gap with spin–orbit coupling, each band edge is moved as the coupling moves it in r²SCAN."], "values": {"band_gap_eV": 1.12, "gap_type": "direct", "valence_top_at": "Γ", "conduction_bottom_at": "Γ", "least_direct_gap_eV": 1.12, "numerical_error_eV": 0.26, "quasiparticle_weight_at_valence_top": 0.7, "quasiparticle_weight_at_conduction_bottom": 0.73, "gap_between_the_same_states_in_r²SCAN_eV": 0.39, "gap_between_the_same_states_with_bare_exchange_eV": 7.2, "band_gap_with_spin_orbit_eV": 1.11, "least_direct_gap_with_spin_orbit_eV": 1.11}, "structure": {"cell": {"a": 4.745, "c": 9.575}, "sites": [["Zn", "4a", 0, 0, 0], ["Sn", "4b", 0, 0, 0.5], ["N", "8d", 0.2468, 0.25, 0.125]], "relaxed_in": "r²SCAN", "starting_structure": "a calculated one from the Open Quantum Materials Database"}, "ground_state": {"method": "r²SCAN", "program": "dft", "energy_above_hull_meV_per_atom": 8, "band_gap_eV": 0.39, "band_gap_with_spin_orbit_eV": 0.38, "magnetic_order": "none"}, "notes_on_the_results": {"notes": ["On 147 k-points, with the screening and the empty bands cut off at 100 eV, G₀W₀'s gap is an unconverged 0.81 eV between the two states that form the edges with the basis correction, but before the bands mix. Extrapolating the mesh, from 75 and 147 points, changes that by +0.07 eV. The DFT code's own correction for the incomplete basis, taken from two further runs on that finer mesh, one without it and one with it and with the program's own choice of bands and screening cutoff, changes it by +0.30 eV. The self-energy's off-diagonal terms, which let the bands mix, are from one more run on that mesh, and change the gap by −0.05 eV. The numerical error is about ±0.26 eV, mostly from the basis. The basis's share of that error isn't measured for this crystal, but is taken as 40% of the correction, and at least 0.25 eV. That of the mixing isn't estimated, and is left out.", "Where r²SCAN mixes Zn's filled 3d levels into the valence top, the off-diagonal terms can undo part of that and raise the top, though no second code has checked by how much.", "The weights Z, the gaps between the same states and any remark on the bands' order are for the states before they mix.", "The compact d levels of Zn converge very slowly with the basis in GW, so where they form a band edge, the gap rests on the DFT code's correction for that basis, and may be off by a few tenths of an eV. Its accuracy isn't established for Zn, where the error may be larger.", "Spin–orbit coupling changes r²SCAN's gap by under 0.02 eV.", "The quasiparticle equation is linearised, but for the off-diagonal terms' effect, which is the difference between its roots with and without them. The weights Z are from the runs without the basis correction.", "The DFT code gives the quasiparticle levels and their correction for the basis, and our own scripts extrapolate them in k-points and interpolate them onto a denser mesh of k-points.", "The remaining notes are on the crystal's structure and ground state.", "The crystal lies 8 meV per atom above another structure of this formula, one from the Materials Project in space group Pna2_1."]}, "run_times": {"this_property": ["G₀W₀@r²SCAN quasiparticle energies with their ground state (8 atoms, 75 k-points, 281 bands, 100 eV screening cutoff): 25 s on 4 vCPUs (AMD EPYC).", "G₀W₀@r²SCAN quasiparticle energies with their ground state (8 atoms, 147 k-points, 281 bands, 100 eV screening cutoff): 22 s on 16 vCPUs (AMD EPYC).", "r²SCAN single point with band energies (8 atoms, 200 k-points, bands at 31 k-points): 14 s on 4 vCPUs (AMD EPYC).", "G₀W₀@r²SCAN quasiparticle energies without the basis correction, with their ground state (8 atoms, 147 k-points, 281 bands, 100 eV screening cutoff): 73 s on 4 vCPUs (Intel Xeon).", "G₀W₀@r²SCAN quasiparticle energies with the basis correction, with their ground state (8 atoms, 147 k-points, 188 bands, 100 eV screening cutoff): 74 s on 4 vCPUs (Intel Xeon).", "G₀W₀@r²SCAN quasiparticle energies with the basis correction and off-diagonal terms, with their ground state (8 atoms, 147 k-points, 188 bands, 100 eV screening cutoff): 3.5 min on 4 vCPUs (Intel Xeon).", "r²SCAN+SOC single point with band energies (8 atoms, 128 k-points, with a search for the band edges over many further k-points): 13 s on 16 vCPUs (AMD EPYC).", "Together these used 36 vCPU-minutes."]}}